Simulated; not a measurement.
{"formula": "SrCu", "space_group": "P6_3/mmc", "property": "plasma frequency and Fermi velocity", "method": {"name": "r²SCAN+rVV10", "program": "The DFT code and BoltzTraP2 26.3.1", "known_error": "In our tests on 28 metals, its plasma frequencies missed the measured ones by 13% in the median and were mostly too high, most of all in the magnets Fe and FeSn, at 1.7 and 2.6 times the measured."}, "notes": ["BoltzTraP2 interpolated the bands from 1232 irreducible k-points. The sums over the Fermi surface are at 300 K, without spin–orbit coupling. The plasma frequency is Drude's, unscreened. All electrons are taken to have one mean free path λ, which isn't calculated. Correlations that make electrons heavier are left out."], "caution": "The crystal's structure or ground state is in some doubt; see the notes after the results.", "values": {"plasma_frequency_eV": 3.93, "rms_fermi_velocity_1e5_m_per_s": 6.03, "resistivity_times_mean_free_path_1e-16_ohm_m2": 20.5, "lowest_plasma_frequency_eV": 3.83, "highest_plasma_frequency_eV": 4.11, "resistivity_times_mean_free_path_along_best_axis_1e-16_ohm_m2": 19.5, "resistivity_times_mean_free_path_along_worst_axis_1e-16_ohm_m2": 21.1}, "structure": {"cell": {"a": 4.274, "c": 15.474}, "sites": [["Sr", "4f", "1/3", "2/3", 0.6214], ["Cu", "2b", 0, 0, 0.25], ["Cu", "2c", "1/3", "2/3", 0.25]], "relaxed_in": "r²SCAN+rVV10", "starting_structure": "a calculated one from the Materials Project"}, "ground_state": {"method": "r²SCAN+rVV10", "program": "dft", "energy_above_hull_meV_per_atom": 0, "magnetic_order": "none"}, "notes_on_the_results": {"notes": ["The plasma frequency is 3.83 eV in the ab plane and 4.11 along c, with a root mean square of 3.93.", "The resistivity times λ is 21.1 × 10⁻¹⁶ Ω m² in the ab plane and 19.5 along c, with a harmonic mean of 20.5.", "The remaining notes are on the crystal's structure and ground state.", "Only estimates put some other structures of this formula higher, so one may still be lower. They rest on stored DFT results in the DFT code's r²SCAN, shifted by a fit to the scale of the DFT code's r²SCAN+rVV10. Only the shift depends on structures that a learned potential relaxed."]}, "run_times": {"this_property": ["r²SCAN+rVV10 single point with band energies (8 atoms, 243 k-points, bands at 32 k-points): 25 s on 4 vCPUs (AMD EPYC).", "r²SCAN+rVV10 single point with band energies, 8 runs (8 atoms, 243 k-points): from 10 s (bands at 208 k-points) to 94 s (bands at 1,232 k-points) on 16 vCPUs, summing to 3.5 min.", "BoltzTraP2, band interpolation and Boltzmann transport, 5 runs (8 atoms, 5 bands): from 5 s (32 irreducible k-points) to 17 s (1,232 irreducible k-points) on 4 vCPUs (AMD EPYC), summing to 42 s.", "Together these used 60 vCPU-minutes."]}}